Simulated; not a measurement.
{"formula": "AlS", "space_group": "Imm2", "property": "relaxed structure and formation energy", "method": {"name": "r²SCAN", "program": "dft", "known_error": "On compounds other than oxides and halides in our tests, it missed measured formation enthalpies by 0.06 eV per atom and volumes by 1.6% on average. Its competing phases and elements may have used any of our builds. Put on one zero, their energies agreed within 0.13 meV per atom in nine of ten, but about one magnetic run in fifty ended in another state."}, "notes": ["A learned potential took the relaxation's first steps, and DFT finished it. No distortion of lower symmetry was looked for, except any that an order of spins or orbitals brings, so the crystal may be unstable against one.", "The hull is built from a list of measured and predicted phases of these elements, in the same method. Most of those were relaxed by a learned potential and then loosely by DFT, which in a few left the potential's cell as it was.", "The formation energy is relative to fcc Al and orthorhombic S₈.", "The gap in r²SCAN is typically 20 to 30% too narrow, by our tests."], "structure": {"cell": {"a": 3.609, "b": 8.693, "c": 5.971}, "sites": [["Al", "4d", 0, 0.1493, 0], ["S", "4d", 0, 0.2081, 0.3846]], "relaxed_in": "r²SCAN", "before_relaxation": {"source": "a calculated one from the Alexandria database", "space_group": "Imm2", "cell": {"a": 3.626, "b": 8.746, "c": 5.989}, "sites": [["Al", "4d", 0, 0.149, 0], ["S", "4d", 0, 0.2069, 0.3868]]}}, "values": {"formation_energy_eV_per_atom": -0.962, "energy_above_hull_meV_per_atom": 74, "cohesive_energy_eV_per_atom": 4.24, "band_gap_eV": 1.74, "gap_is_direct": false, "least_direct_gap_eV": 2.61, "density_g_per_cm3": 2.09, "volume_Å3_per_atom": 23.42, "magnetic_order": "none", "dimensions_of_bonding": 3, "is_polar": true, "nearest_neighbours_Å": {"Al–S": 2.3}, "neighbours": {"Al": "3 S (2 at 2.30 and 1 at 2.35 Å) and 1 Al at 2.60 Å [AlS₃, with angles of 100 and 104°]", "S": "3 Al (2 at 2.30 and 1 at 2.35 Å)"}, "lowest_mixture_of_other_formulas": [{"formula": "Al2S3", "space_group": "I4_1/amd", "share_of_atoms": 0.833, "formation_energy_eV_per_atom": -1.244, "structure_is_from": "the Materials Project"}, {"formula": "Al", "share_of_atoms": 0.167}], "energy_above_that_mixture_meV_per_atom": 74}, "notes_on_the_results": {"notes": ["Through its 3 S, Al shares corners with 6 Al (Al–S–Al 104 to 114°).", "Another structure of this formula, one built by analogy with a form of GaS, in space group P6_3/mmc, lies 56 meV per atom below the crystal. That structure has a formation energy of −1.018 eV per atom and 22.7 Å³ per atom, and is listed with 8 atoms in its primitive cell. On its own mesh of k-points, that structure's gap is 1.9 eV in r²SCAN.", "No moments survive from a start with parallel spins.", "The band gap is indirect, from a point near k = (0.12, 0.79, 0) to a point near k = (0.39, 0, 0). The least direct gap lies at a point near k = (0, 0.7, 0). Here k is in the reciprocal axes of the conventional cell."]}, "run_times": {"relaxation_and_ground_state": ["The learned potential PET-MAD, first guess at the structure, which DFT may not use (4 atoms): 13 s on 4 vCPUs (AMD EPYC).", "r²SCAN single point, 2 runs (4 atoms): 13 s (128 k-points, spin-polarised) and 21 s (576 k-points) on 4 vCPUs (Intel Xeon).", "r²SCAN relaxation (4 atoms, 128 k-points, 6 steps): 14 s on 4 vCPUs (Intel Xeon).", "r²SCAN single point with band energies, 3 runs (4 atoms, 128 k-points): from 8 s (bands at 25 k-points) to 16 s (bands at 103 k-points) on 4 vCPUs (Intel Xeon), summing to 37 s.", "Together these used 6.5 vCPU-minutes."]}}